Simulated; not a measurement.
{"formula": "LiCdInO3", "space_group": "P2_1/m", "property": "effective masses", "method": {"name": "r²SCAN without spin–orbit coupling or phonons, as the bare bands' conductivity masses, averaged over each edge's carriers at 300 K", "program": "The DFT code and BoltzTraP2 26.3.1", "known_error": "In our tests against HSE06 with spin–orbit coupling, r²SCAN's mean masses were 8% off for the electrons of 12 semiconductors and 13% off for the holes of nine, which were mostly too light."}, "notes": ["A carrier's mass is the harmonic mean over directions.", "The distance to the next band is the least at one k-point, among the states within 0.1 eV of the edge.", "Coordinates of k are in the reciprocal axes of the conventional cell.", "The remaining notes are on the crystal's structure and ground state.", "The gap of an oxide of Zn, Cd, In or tetravalent Sn in r²SCAN is often half the real one."], "values": {"electron_mass_mₑ": 0.3, "electron_masses_by_direction_mₑ": {"normal to the bc plane": 0.29, "along b": 0.3, "along c": 0.3}, "electron_density_of_states_mass_mₑ": 0.29, "effective_density_of_conduction_states_at_300_K_per_cm3": 3.9e+18, "conduction_bottom_at": "Γ", "distance_to_the_next_conduction_band_eV": 2.75, "hole_mass_mₑ": 1.8, "hole_masses_by_direction_mₑ": {"along b": 0.75, "at 15° from [101]": 3.2, "along [10−1]": 29}, "hole_density_of_states_mass_mₑ": 5.7, "effective_density_of_valence_states_at_300_K_per_cm3": 3.5e+20, "valence_top_at": "zone-boundary point k = (0, 0, 0.5)", "distance_to_the_next_valence_band_eV": 0.0}, "structure": {"cell": {"a": 5.904, "b": 3.181, "c": 7.692, "beta": 94.58}, "sites": [["Li", "2e", 0.2059, 0.25, 0.0201], ["Cd", "2e", 0.5859, 0.25, 0.2951], ["In", "2e", 0.9183, 0.25, 0.6755], ["O", "2e", 0.2175, 0.25, 0.5095], ["O", "2e", 0.6344, 0.25, 0.8256], ["O", "2e", 0.9207, 0.25, 0.168]], "relaxed_in": "r²SCAN", "starting_structure": "a calculated one from the Alexandria database"}, "ground_state": {"method": "r²SCAN", "program": "dft", "energy_above_hull_meV_per_atom": 52, "magnetic_order": "none"}, "run_times": {"this_property": ["r²SCAN single point with band energies, 2 runs (12 atoms, 60 k-points): 9 s (bands at 1 k-point) and 12 s (bands at 105 k-points) on 4 vCPUs (Intel Xeon).", "r²SCAN single point with band energies, 4 runs (12 atoms, 60 k-points): from 9 s (bands at 262 k-points) to 14 s (bands at 320 k-points) on 16 vCPUs (Intel Xeon), summing to 43 s.", "BoltzTraP2, band interpolation and Boltzmann transport (12 atoms, 5 bands, 628 irreducible k-points): 7 s on 4 vCPUs (AMD EPYC).", "Together these used 13 vCPU-minutes."]}}